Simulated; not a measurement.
{"material": "amorphous Sn₆₃Zn₃₇ oxide", "nominal_atomic_percent": {"O": 61.98, "Sn": 23.95, "Zn": 14.07}, "how_its_cells_were_made": "The learned potential PET-MAD-S 1.6 cooled 6 melts of about 100 atoms (starting temperature 3300 to 3400 K) at 72 to 76 K/ps, with its pressure corrected to DFT's, to 45% of their starting temperature, and then to 300 K in a few ps. VASP, in r²SCAN+rVV10 without spin, then relaxed each glass's atoms and volume at 0 K. Springs kept the hot anions from pairing. So fast a quench leaves more disorder than a real glass has, and the composition may really crystallise or unmix.", "cell": "Number 6 of 6. One cell's values scatter about the glass's.", "atoms_in_the_cell": {"O": 62, "Sn": 24, "Zn": 14}, "structure": {"method": "A learned potential's quench, last relaxed in r²SCAN+rVV10 by our DFT code.", "cubic_cell_side_angstrom": 10.783, "positions_angstrom": {"O": [[4.75, 1.1, 1.81], [8.26, 3.77, 10.03], [2.97, 4.62, 7.67], [7.89, 0.2, 5.92], [8.21, 9.12, 10.18], [8.41, 10.59, 3.1], [10.68, 9.85, 8.09], [5.95, 4.52, 1.19], [8.3, 7.94, 4.08], [5.59, 6.46, 3.28], [2.71, 1.93, 8.45], [1.28, 3.52, 5.52], [4.84, 10.08, 10.5], [6.64, 6.62, 10.08], [10.5, 9.68, 0.63], [4.16, 7.54, 8.65], [4.72, 0.01, 7.11], [7.08, 2.51, 3.19], [7.99, 5.89, 7.94], [0.04, 5.4, 4.04], [2.46, 0.14, 0.67], [7.49, 0.83, 0.67], [10.74, 5.81, 7.06], [4.26, 2.2, 5.49], [0.15, 8.51, 5.32], [0.31, 1.22, 9.64], [9.57, 5.75, 0.09], [2.89, 2.7, 0.2], [3.3, 8.15, 0.78], [1.64, 7.64, 7.85], [5.73, 4.38, 8.21], [3.06, 5.58, 5.22], [9.7, 2.66, 4.6], [1.94, 2.23, 3.26], [6.94, 2.44, 6.86], [5.56, 0.39, 4.15], [4.27, 3.61, 3.07], [3.08, 10.46, 3.4], [9.76, 7.36, 9.06], [10.76, 7.43, 2.22], [1.09, 7.25, 10.65], [8.2, 7.19, 1.58], [8.36, 5.37, 5.28], [8.24, 4.79, 2.56], [0.22, 10.7, 3.86], [5.81, 9.44, 2.2], [10.67, 1.49, 6.77], [0.39, 3.99, 9.48], [5.77, 4.57, 5.28], [3.44, 5.25, 10.3], [9.11, 3.64, 7.3], [2.64, 7.84, 3.43], [5.52, 1.53, 9.44], [1.92, 0.29, 5.93], [2.72, 10.06, 8.82], [10.26, 2.03, 1.51], [3.33, 8.53, 5.76], [6.39, 9.23, 8.36], [8.31, 0.89, 8.94], [2.28, 5.14, 2.1], [5.67, 7.51, 6.04], [8.57, 8.31, 6.92]], "Sn": [[9.71, 5.18, 8.86], [10.56, 8.05, 7.24], [2.36, 3.81, 9.34], [3.66, 0.92, 9.98], [1.89, 6.99, 1.74], [9.33, 6.42, 3.26], [0.71, 1.65, 4.85], [8.75, 1.52, 7.12], [4.69, 8.87, 7.27], [3.96, 9.9, 1.61], [3.89, 1.64, 3.58], [6.15, 4.33, 3.26], [7.64, 5.37, 0.57], [6.7, 0.58, 2.47], [1.82, 9.46, 4.64], [4.21, 7.05, 4.61], [7.7, 7.78, 8.74], [6.73, 10.65, 9.9], [5.9, 1.01, 5.96], [1.28, 0.54, 7.94], [10.2, 4.38, 5.65], [7.11, 4.49, 6.75], [9.86, 7.83, 0.36], [2.52, 8.2, 9.6]], "Zn": [[2.03, 6.04, 6.87], [9.82, 10.51, 9.77], [7.56, 7.23, 5.7], [9.1, 9.77, 4.71], [4.97, 5.83, 9.28], [9.87, 2.52, 10.4], [6.58, 3.05, 9.4], [9.96, 0.06, 2.04], [1.44, 1.71, 1.3], [6.81, 7.98, 2.68], [1.99, 4.43, 3.85], [3.96, 3.94, 6.19], [8.99, 2.83, 2.79], [3.85, 4.25, 1.2]]}}, "density": {"method": "The volume that VASP's r²SCAN+rVV10 gave after the learned potential's quench.", "known_error": "It was 4% from the measured density (root mean square) in 45 oxide glasses and dense films.", "g_per_cm3": 6.3}, "thermal_conductivity": {"method": "Calculated by the harmonic theory of Allen and Feldman, in r²SCAN+rVV10 without spin, by our plane-wave PAW DFT code. That relaxed the cell's atoms again at its volume, to 0.003 eV/Å, and found its force constants by perturbation theory, at 500 eV and Γ. They were interpolated to 4×4×4 wavevectors, with the long-ranged forces of the Born charges. A mode's diffusivity sums its couplings to the others by the heat flux, and we gave that sum's delta function a Gaussian's standard deviation of 1 meV, which is four spacings of the lower half of the modes. The modes have Bose–Einstein statistics, and the structure is frozen at every temperature. Anharmonicity, the long free paths of sound waves, any electrons' heat and a film's interfaces are left out.", "known_error": "It usually reads low, and it failed its check on films. For about 55 bulk oxide glasses at room temperature, it gave a median 0.8 of the measured value, and 0.65 to 1.1 for eight in ten. About a quarter of those were measured as diffusivities, which we multiplied by our own heat capacities. For 19 oxide and nitride films the median was 0.8 too, but that range was 0.5 to 1.6, and it predicted the changes between one laboratory's films no better than assuming none. In–Zn and In–Ga–Zn oxides read 0.45 to 0.75, and no oxide of Hf or Zr could be checked. Other temperatures are nearly unchecked, and the cold values can be much lower still, as Si₃N₄'s was at 100 K.", "at_300_k_w_per_m_k": 0.812, "along_x_y_and_z_at_300_k_w_per_m_k": [0.831, 0.801, 0.803], "by_temperature_w_per_m_k": {"100 K": 0.445, "150 K": 0.59, "200 K": 0.692, "250 K": 0.763, "300 K": 0.812, "400 K": 0.872, "500 K": 0.905, "600 K": 0.924}}, "dielectric_response": {"method": "Perturbation theory in r²SCAN+rVV10 by our DFT code, on a shifted 2×2×2 mesh, with the ions' part from the harmonic modes at Γ. One soft mode can dominate that part in a cell.", "known_error": "These weren't themselves checked against measurements. In 356 oxide cells both constants were a median 2% above those of a method in VASP, whose static constant erred by about 25% against measured oxides. That one was 1.6 to 1.8 times too high for five of nine films with much La or Zr, and only 0.4 to 0.6 of the four highest measured constants, those of Nb₂O₅, SrTa₂O₆, LaLuO₃ and a bismuth borate.", "electronic_dielectric_constant": 4.26, "static_dielectric_constant": 13.7, "mean_born_charges_e": {"O": -2.06, "Sn": 4.01, "Zn": 2.23}}, "run_times": ["r²SCAN+rVV10 relaxation, perturbation theory with a field and Allen–Feldman sums in our DFT code (100 atoms): 659 s on 16 vCPUs (AMD EPYC)."]}